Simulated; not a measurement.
{"formula": "CdSb", "space_group": "Pbca", "property": "band gap under pressure", "method": {"name": "r²SCAN+rVV10, from cells of slightly less and more volume with the shape and atoms relaxed, at 0 K", "program": "dft", "known_error": "In our tests of r²SCAN on nine mostly stiff crystals without moments, the gap's dE/d ln V was on average 1.0 eV from the measured one and its dE/dP 7 meV per GPa, though a soft crystal's error per GPa can be many times that."}, "notes": ["The slopes leave out spin–orbit coupling, which can change them."], "caution": "Some of these results are doubtful; see the notes after them.", "structure": {"cell": {"a": 6.496, "b": 8.281, "c": 8.575}, "sites": [["Cd", "8c", 0.0454, 0.1203, 0.1331], ["Sb", "8c", 0.1395, 0.5741, 0.8965]], "relaxed_in": "r²SCAN+rVV10", "starting_structure": "a measured one from the Crystallography Open Database"}, "values": {"gap_slope_with_pressure_meV_per_GPa": 6.1, "gap_slope_with_log_volume_eV": -0.3, "least_direct_gap_slope_with_log_volume_eV": -1.73, "hydrostatic_bulk_modulus_GPa": 49.4}, "ground_state": {"method": "r²SCAN+rVV10", "program": "dft", "energy_above_hull_meV_per_atom": 0, "band_gap_eV": 0.33, "band_gap_with_spin_orbit_eV": 0.31, "magnetic_order": "none"}, "notes_on_the_results": {"notes": ["With 1% less and more volume (steps of 0.01 in ln V), and the shape and atoms relaxed, the pressure changes by +0.51 and −0.48 GPa, which is a bulk modulus of 49.4 GPa. Each 1% of volume changes a by 0.38%, b by 0.26% and c by 0.36%.", "The r²SCAN+rVV10 gap changes by +3 meV when squeezed and by −3 meV when stretched, so dE/d ln V is −0.30 eV and dE/dP is 6.1 meV per GPa.", "The least direct gap changes by +18 meV when squeezed and by −17 meV when stretched, so its dE/d ln V is −1.73 eV and its dE/dP is 35.1 meV per GPa.", "A slope of under 1 eV in the volume is within the method's error, so even its sign is unsure.", "The remaining notes are on the crystal's structure and ground state.", "In r²SCAN+rVV10, a gap as narrow as this crystal's is often half the real one, or less."]}, "run_times": {"this_property": ["r²SCAN+rVV10 relaxation in a fixed cell, 8 runs (16 atoms, 96 k-points): from 8 s (1 step) to 52 s (5 steps) on 16 vCPUs, summing to 3.5 min.", "r²SCAN+rVV10 single point with band energies, 3 runs (16 atoms, 54 k-points, bands at 50 k-points): 22 to 25 s each on 16 vCPUs (Intel Xeon), summing to 71 s.", "Together these used 75 vCPU-minutes."]}}